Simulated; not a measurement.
{"formula": "TiPd2Al3", "space_group": "P4/mmm", "property": "orbital make-up of the electronic states", "method": {"name": "r²SCAN, with Löwdin's projections of the states", "program": "our DFT code", "known_error": "In our tests on 61 crystals, our DFT code and VASP agreed within 0.05 eV on a centre and 1 point on a share nine times in ten, but another choice of orbitals often changes a share by 10 to 60% of itself, and typically moves a centre by 0.1 eV, or by 0.3 for an early metal's d and 0.7 for a metal's p."}, "notes": ["Our DFT code projects the states on free atoms' orbitals, made orthogonal by Löwdin's method, and our own script averages over energy, so counts and shares are approximate.", "A shell's centre is the mean energy of the middle 80% of its filled states, over all its element's atoms, and its marks are the means around their 10% and 90% points. Its count includes its share of the bonds, so a formally empty shell has one too.", "Energies are from the Fermi level, and states are counted down to −12 eV, or −17 for Ti 3d and Al 3p. A shell may have gaps between its marks, so its centre is a mean and needn't be a level. Weight in a distant band can pull a mark far out, and the centre too.", "Densities of states are of both spins, and are converged to about 5%, except beside narrow peaks and in dips. Those at the Fermi level are averaged over about 0.1 eV, so beside a steep edge they take in its tail.", "The rest of the states lies in shells that aren't named, such as most elements' outer s, or in no orbital, as between the atoms. Most metals' empty p shells aren't projected on, so their neighbours' counts and shares take in part of that weight."], "values": {"filled_shells": {"Ti 3d": {"electrons_per_atom": 3.0, "centre_eV": -1.37, "lower_mark_eV": -3.8, "upper_mark_eV": -0.3}, "Pd 4d": {"electrons_per_atom": 9.4, "centre_eV": -4.17, "lower_mark_eV": -6.1, "upper_mark_eV": -2.3}, "Al 3p": {"electrons_per_atom": 2.2, "centre_eV": -3.78, "lower_mark_eV": -7.6, "upper_mark_eV": -0.7}}, "states_at_the_fermi_level_per_eV_per_atom": 0.38, "mean_states_per_eV_per_atom_in_ranges_from_the_fermi_level": {"−1.5 to 0 eV": 0.54, "−0.3 to 0 eV": 0.47, "0 to 0.3 eV": 0.38, "0 to 1.5 eV": 0.41}, "shares_at_the_fermi_level_percent": {"Ti 3d": 43, "Al 3p": 30, "Pd 4d": 16, "the rest": 11}, "states_at_the_fermi_level_per_eV_per_atom_of_its_element": {"Ti 3d": 0.98, "Pd 4d": 0.19, "Al 3p": 0.23}}, "structure": {"cell": {"a": 2.989, "c": 9.983}, "sites": [["Ti", "1a", 0, 0, 0], ["Pd", "2g", 0, 0, 0.3444], ["Al", "1d", 0.5, 0.5, 0.5], ["Al", "2h", 0.5, 0.5, 0.1862]], "relaxed_in": "r²SCAN", "starting_structure": "a calculated one from the Alexandria database"}, "ground_state": {"method": "r²SCAN", "program": "our DFT code", "energy_above_hull_meV_per_atom": 29, "magnetic_order": "none"}, "notes_on_the_results": {"notes": ["Within 1.5 eV of the Fermi level the density of states, per eV and atom and averaged over about 0.1 eV, is highest (0.88) at the upper end of that range. Within 1.5 eV of the Fermi level it is lowest (0.27) at +0.65 eV."]}, "run_times": {"this_property": ["Our DFT code, r²SCAN single point with density of states (6 atoms, 576 k-points, 3,388-point k-mesh for the density of states): 23 s on 4 vCPUs (AMD EPYC)."]}}